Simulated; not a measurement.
{"formula": "FrK2Ag3As2", "space_group": "R-3m", "property": "spin–orbit splittings at the band edges", "method": {"name": "r²SCAN with spin–orbit coupling", "program": "dft", "known_error": "In our tests on 11 semiconductors with no atom heavier than tellurium, r²SCAN's split-off energies were typically 5% under the measured ones (in Carrier and Wei, arXiv:cond-mat/0403409), while its gaps are usually too narrow, and its spin splittings have had only one test against measurement (Sakano et al., arXiv:1205.3005)."}, "notes": ["The bands, and so the gap, were made self-consistent with spin–orbit coupling, with no atom moved.", "The crystal has an inversion, which with time reversal keeps every level twofold, so no band's spins are split.", "Coordinates of k are in the reciprocal axes of the conventional cell.", "The remaining notes are on the crystal's structure and ground state.", "Nearly all the compounds of Fr from which the hull is built are copies of like elements' compounds, so a missing competing phase is likelier than usual.", "The gap in r²SCAN+rVV10 is typically 20 to 30% too narrow, by our tests."], "structure": {"cell": {"a": 6.038, "c": 21.746}, "sites": [["Fr", "3a", 0, 0, 0], ["K", "6c", 0, 0, 0.4097], ["Ag", "9d", 0.5, 0, 0.5], ["As", "6c", 0, 0, 0.2521]], "relaxed_in": "r²SCAN+rVV10", "starting_structure": "a guess, made by putting other elements into another crystal's structure, with its cell estimated from like compounds, by learned potentials and a fit to DFT's volumes"}, "values": {"r²SCAN_gap_without_the_coupling_eV": 1.22, "r²SCAN_gap_with_the_coupling_eV": 1.13, "valence_top_at": "zone-boundary point k = (0, 0, 1.5)", "conduction_bottom_at": "zone-boundary point k = (0, 0, 1.5)", "valence_spin_splitting_meV": 0, "valence_spin_splitting_coefficient_α_eV_Å": 0, "conduction_spin_splitting_meV": 0, "conduction_spin_splitting_coefficient_α_eV_Å": 0}, "ground_state": {"method": "r²SCAN+rVV10", "program": "dft", "energy_above_hull_meV_per_atom": 0, "magnetic_order": "none"}, "notes_on_the_results": {"notes": ["Without the coupling, neither edge is a threefold level that lies clear of the other bands, so no split-off energy is given."]}, "run_times": {"this_property": ["r²SCAN single point, 2 runs (8 atoms): 7 s (50 k-points) and 13 s (196 k-points) on 4 vCPUs (AMD EPYC).", "r²SCAN single point with band energies, 2 runs (8 atoms, 50 k-points): 10 s (bands at 12 k-points) and 14 s (bands at 48 k-points) on 4 vCPUs (AMD EPYC).", "r²SCAN+SOC single point with band energies (8 atoms, 50 k-points, with a search for the band edges over many further k-points): 38 s on 16 vCPUs (AMD EPYC).", "Together these used 13 vCPU-minutes."]}}